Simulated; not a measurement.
{"formula": "GaAlSb2", "space_group": "P-4m2", "property": "dielectric response", "method": {"name": "r²SCAN perturbation theory for the field, and r²SCAN+rVV10 finite displacements for the vibrations, at 0 K", "program": "dft", "known_error": "In our tests against measurements, in r²SCAN, electronic permittivities of main-group and closed-shell compounds were typically 4% too high (65 crystals), and static ones under 20 were 4% off (85, mostly measured at room temperature)."}, "notes": ["In our tests on crystals that have gaps under 1.5 eV and no Pb or Bi, the electronic permittivity was up to 40% off.", "The indices and the reflectance, at normal incidence, hold well below the gap and above the vibrations, and the polarisability is by Clausius and Mossotti's relation. A single permittivity is a mean over directions, and the single index and the reflectance follow from the mean electronic permittivity. The principal indices are listed lowest first, and the birefringence is their spread.", "Tensors have x along a and y in the plane of a and b, and a Born tensor is that of the atom at its site's listed position, with a row for each direction of the field.", "The listed frequencies are harmonic, at Γ and transverse, with each degenerate set given once. Stability away from Γ wasn't calculated.", "The static permittivity is for a cell that keeps its shape, so it leaves out any part from a piezoelectric strain.", "The values leave out spin–orbit coupling.", "The remaining notes are on the crystal's structure and ground state.", "Without spin–orbit coupling, a narrow gap in r²SCAN+rVV10 of a compound of Sb, Te, Hg or Tl can be too wide as well as too narrow.", "With spin–orbit coupling a gap in r²SCAN+rVV10 is usually too narrow, so it needn't be nearer the real one than the gap without."], "caution": "Some of these results are doubtful; see the notes after them.", "values": {"static_permittivity": 13.6, "electronic_permittivity": 12.4, "ionic_permittivity": 1.24, "refractive_index": 3.52, "principal_refractive_indices": [3.515, 3.518, 3.518], "birefringence": 0.003, "reflectance_below_the_gap": 0.311, "electronic_polarisability_Å3_per_formula_unit": 21.8, "static_permittivity_tensor": [[13.6, 0, 0], [0, 13.6, 0], [0, 0, 13.6]], "electronic_permittivity_tensor": [[12.4, 0, 0], [0, 12.4, 0], [0, 0, 12.4]], "born_charges_e": [{"site": "Ga", "mean": 1.9, "tensor": [[1.91, 0, 0], [0, 1.91, 0], [0, 0, 1.89]]}, {"site": "Al", "mean": 1.67, "tensor": [[1.63, 0, 0], [0, 1.63, 0], [0, 0, 1.75]]}, {"site": "Sb", "mean": -1.79, "tensor": [[-1.75, 0, 0], [0, -1.79, 0], [0, 0, -1.82]]}], "infrared_active_frequencies_cm-1": [62, 211, 217, 314, 333], "permittivity_that_each_adds": [0.03, 0.37, 0.24, 0.42, 0.18], "other_optical_frequencies_cm-1": [159], "highest_polar_longitudinal_frequency_cm-1": 340}, "structure": {"cell": {"a": 4.338, "c": 6.129}, "sites": [["Ga", "1a", 0, 0, 0], ["Al", "1c", 0.5, 0.5, 0.5], ["Sb", "2g", 0, 0.5, 0.2487]], "relaxed_in": "r²SCAN+rVV10", "starting_structure": "an ordered model of a disordered alloy, made by putting other elements into a structure from the Materials Project or the Crystallography Open Database and relaxing it with the learned potential PET-OMat"}, "ground_state": {"method": "r²SCAN+rVV10", "program": "dft", "energy_above_hull_meV_per_atom": 4, "magnetic_order": "none"}, "notes_on_the_results": {"notes": ["The least direct gap is only 0.91 eV in r²SCAN, whose gaps are usually too narrow, so the electronic permittivity and the figures that follow from it may be too large. In our tests r²SCAN's ε∞ was 7% above measurement in GaAs, but 29% in Cu₂O, whose band edge has d states.", "Of the 1.24 that the ions add to the mean permittivity, 0.42 comes from the vibration at 314 cm⁻¹ (kinetic energy 81% Al and 18% Sb), 0.37 from that at 211 cm⁻¹ (60% Ga and 39% Sb) and 0.24 from that at 217 cm⁻¹ (79% Ga and 21% Sb). The polar vibrations' mean frequency, weighted by what each adds and taken over inverse squares, is 250 cm⁻¹. That leaves out those under 211 cm⁻¹, which together add only 0.03.", "The lowest optical vibration's kinetic energy is 71% Sb, 18% Ga and 10% Al, and the highest one's 92% Al."]}, "run_times": {"this_property": ["r²SCAN+rVV10 finite-difference Γ-point phonons with their ground state (4 atoms, 245 k-points): 20 s on 16 vCPUs (AMD EPYC).", "r²SCAN DFPT permittivity and Born charges with their ground state (4 atoms, 245 k-points, 1,568-point k-mesh for the density and further k-points of its own for the field's response): 80 s on 4 vCPUs (AMD EPYC).", "Together these used 11 vCPU-minutes."]}}